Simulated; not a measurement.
{"series": "Ni(iPr-amd)* + H* → Ni* + HiPr-amd* (HiPr-amd is N,N'-diisopropylacetamidine, C8H18N2) (iPr-amd is N,N'-diisopropylacetamidinate, C8H17N2), on the clean faces of conductors", "what_changes": "the face", "about": "These values are gathered from the members' own records, and the series may have further members that aren't given here. A pair of members is compared in the methods that have both. The methods disagree on it if two put it in opposite orders, each by more than any stated margin, and it's otherwise too close to tell if one is within that margin. Signs are counted likewise. A percentage is null where the mean size is within the margin. Agreement between methods doesn't show that they're right.", "quantities": [{"quantity": "the reaction's energy, in eV"}, {"quantity": "the barrier, as the rise from the reactants to the highest of them, the top and the products, in eV", "methods_and_checks": ["Plane-wave PAW DFT. rev-vdW-DF2 made the structures and vibrations, from starts that learned potentials proposed, and r²SCAN+rVV10, optB88-vdW and RPBE are single points on those structures. optB88-vdW is close kin to rev-vdW-DF2, so their agreement shows little, and RPBE has no dispersion, so it binds large fragments too weakly. A star marks what is adsorbed. Each fragment is alone in its cell on a clean face, where a film that grows is crowded and rough. Energies are electronic, with no zero-point energy unless they say so. Against 15 barriers of small molecules on Ru, Rh, Ir and NiAl, derived from measurements (three are those of functionals that match molecular beams, one of them RPBE), the mean absolute error was 0.41 eV (46% of the mean size) in rev-vdW-DF2, 0.50 (55%) in r²SCAN+rVV10, 0.35 (39%) in optB88-vdW and 0.16 (18%) in RPBE. On average rev-vdW-DF2 put the 7 from the gas 0.56 eV (77%) too low, the 5 splittings on the surface 0.29 eV (31%) too low and the 3 recombinations 0.28 eV (22%) too high. In rev-vdW-DF2, 29 differences between them of over 0.2 eV (0.87 on average) were 58% off, and 86% had the right sign. So rev-vdW-DF2 missed our pass mark (0.2 eV and 25%, with differences under 50% off and 85% right in sign). RPBE met it. Trends between faces are barely tested. No measured case had a halogen, a precursor or a large ligand, or was on Mo or a silicide. In all 26 whole reactions that were checked against tabulated enthalpies (of metal halides, carbonyls and RuO₄), all four methods put the way from the gaseous precursor to the film too far uphill, by a mean 1.6 to 1.9 eV a molecule (47% to 57% of the mean size). Their spread doesn't show this error, and how it's shared among the steps is unknown."], "members": [{"member": "NiAl(100)", "rev-vdW-DF2": 1.39, "r²SCAN+rVV10": 1.44, "optB88-vdW": 1.46}, {"member": "NiAl(110)", "r²SCAN+rVV10": 1.66, "optB88-vdW": 1.46}, {"member": "NiSi(010)", "rev-vdW-DF2": 1.42, "r²SCAN+rVV10": 1.66}, {"member": "NiSi(111)", "note": "In DFT a rough band between a minimum of the reactants and one of the products showed no saddle above both, so the top is the highest minimum on it.", "r²SCAN+rVV10": 2.07, "optB88-vdW": 1.95}, {"member": "NiSi₂(111)", "rev-vdW-DF2": 1.63, "r²SCAN+rVV10": 1.76, "optB88-vdW": 1.68}, {"member": "Ni₂Al₃(10-11)", "rev-vdW-DF2": 1.74, "r²SCAN+rVV10": 1.93, "optB88-vdW": 1.83}, {"member": "δ-Ni₂Si(100)", "rev-vdW-DF2": 1.07, "r²SCAN+rVV10": 1.12, "optB88-vdW": 1.09}]}]}